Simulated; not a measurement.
{"formula": "SrCa2SnS4", "space_group": "P2/m", "property": "orbital make-up of the electronic states", "method": {"name": "r²SCAN+rVV10, with Löwdin's projections of the states", "program": "our DFT code", "known_error": "In our tests on 61 crystals, our DFT code and VASP agreed within 0.05 eV on a centre and 1 point on a share nine times in ten, but another choice of orbitals often changes a share by 10 to 60% of itself, and typically moves a centre by 0.1 eV, or by 0.3 for an early metal's d and 0.7 for a metal's p."}, "notes": ["Our DFT code projects the states on free atoms' orbitals, made orthogonal by Löwdin's method, and our own script averages over energy, so counts and shares are approximate.", "A shell's centre is the mean energy of the middle 80% of its filled states, over all its element's atoms, and its marks are the means around their 10% and 90% points. Its count includes its share of the bonds, so a formally empty shell has one too.", "Energies are from the valence-band top, and states are counted down to −17 eV. A shell may have gaps between its marks, so its centre is a mean and needn't be a level. Weight in a distant band can pull a mark far out, and the centre too.", "The shares of the highest filled and the lowest empty state are means over any states that are degenerate with them. Those within 0.3 eV can differ, since a flatter band nearby can outweigh that state.", "The rest of the states lies in shells that aren't named, such as most elements' outer s, or in no orbital, as between the atoms. Most metals' empty p shells aren't projected on, so their neighbours' counts and shares take in part of that weight.", "The empty d shells of Sr and Ca are projected on for the shares, and not for the counts.", "The d shells of Sr and Ca are wide enough to take in part of the neighbours' states, so their weight in the filled states can be too high.", "These states are calculated without spin–orbit coupling, which would split Sn 5p.", "The remaining notes are on the crystal's structure and ground state.", "The gap in r²SCAN+rVV10 is typically 20 to 30% too narrow, by our tests."], "structure": {"cell": {"a": 7.083, "b": 4.096, "c": 7.151, "beta": 109.34}, "sites": [["Sr", "1a", 0, 0, 0], ["Ca", "1f", 0, 0.5, 0.5], ["Ca", "1g", 0.5, 0, 0.5], ["Sn", "1e", 0.5, 0.5, 0], ["S", "2m", 0.2481, 0, 0.7381], ["S", "2n", 0.2561, 0.5, 0.2628]], "relaxed_in": "r²SCAN+rVV10", "starting_structure": "a calculated one from the Alexandria database"}, "values": {"filled_shells": {"Sn 5s": {"electrons_per_atom": 1.9, "centre_eV": -5.2, "lower_mark_eV": -8.1, "upper_mark_eV": -0.4}, "Sn 5p": {"electrons_per_atom": 1.6, "centre_eV": null, "lower_mark_eV": null, "upper_mark_eV": -2.6}, "S 3p": {"electrons_per_atom": 5.2, "centre_eV": -2.45, "lower_mark_eV": -3.8, "upper_mark_eV": -1.4}}, "shares_within_0.3_eV_of_the_valence_band_top_percent": {"S 3p": 58, "Sn 5s": 28, "Ca 3d": 7, "Sr 4d": 2, "Sn 5p": 1, "the rest": 4}, "shares_within_0.3_eV_of_the_conduction_band_bottom_percent": {"Ca 3d": 45, "Sr 4d": 31, "Sn 5p": 8, "S 3p": 4, "the rest": 12}, "shares_of_the_highest_filled_state_percent": {"S 3p": 61, "Sn 5s": 31, "Sr 4d": 5, "the rest": 3}, "shares_of_the_lowest_empty_state_percent": {"Ca 3d": 50, "Sr 4d": 40, "S 3p": 1, "the rest": 9}}, "ground_state": {"method": "r²SCAN+rVV10", "program": "our DFT code", "energy_above_hull_meV_per_atom": 55, "magnetic_order": "none"}, "notes_on_the_results": {"notes": ["Part of Sn 5p lies far down, among the s bands, which pull its lower mark down to −12.2 eV, and can pull its centre too, which comes out at −4.36 eV, so neither is given as a value."]}, "run_times": {"this_property": ["Our DFT code, r²SCAN+rVV10 single point with density of states, 2 runs (8 atoms, 96 k-points, 1,134-point k-mesh for the density of states): 24 s each on 16 vCPUs (AMD EPYC).", "Of these, the runs added for the analysis of the shells (methods run: r²SCAN+rVV10) used 6.4 vCPU-minutes.", "Of these, the runs added for the analysis of the band edges (methods run: r²SCAN+rVV10) used 6.4 vCPU-minutes.", "A calculation may also rest on runs that weren't added for it."]}}